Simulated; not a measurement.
{"formula": "Sr3CoN3", "space_group": "P6_3/m", "property": "electric field gradients and quadrupole couplings", "method": {"name": "r²SCAN", "program": "dft", "known_error": "In our tests on 74 crystals, none a known magnet or with a U, 83 quadrupole couplings lay typically 10% from the measured ones, but small ones can be far off, and in four salts with nearly degenerate d orbitals Fe's Mössbauer splittings were mostly 1.6 to 3 times too large."}, "notes": ["The gradients are for atoms at rest. Vzz is the tensor's principal value of largest size. A coupling is the size of eQVzz/h, for the isotope's tabulated quadrupole moment Q (Stone, IAEA, INDC(NDS)-0833, 2021).", "The remaining notes are on the crystal's structure and ground state.", "r²SCAN can choose the wrong magnetic order, or give one to a crystal that really has none."], "caution": "The crystal's structure or ground state is in some doubt; see the notes after the results.", "values": {"sites": {"Sr": {"Vzz_1e21_V_per_m2": 10.1, "asymmetry": 0.05, "isotope": "87Sr", "quadrupole_coupling_size_MHz": 74.7, "highest_NQR_line_MHz": 12.4}, "Co": {"Vzz_1e21_V_per_m2": 9.82, "asymmetry": 0.05, "Vzz_axis": "along c", "isotope": "59Co", "quadrupole_coupling_size_MHz": 99.7, "highest_NQR_line_MHz": 21.4}, "N": {"Vzz_1e21_V_per_m2": -1.77, "asymmetry": 0.52, "isotope": "14N", "quadrupole_coupling_size_MHz": 0.877, "highest_NQR_line_MHz": 0.773}}}, "structure": {"cell": {"a": 7.611, "c": 5.277}, "sites": [["Sr", "6h", 0.3649, 0.0777, 0.25], ["Co", "2c", "1/3", "2/3", 0.25], ["N", "6h", 0.1097, 0.6941, 0.25]], "relaxed_in": "r²SCAN", "starting_structure": "a calculated one from the Materials Project"}, "ground_state": {"method": "r²SCAN", "program": "dft", "energy_above_hull_meV_per_atom": 0, "magnetic_order": "antiferromagnetic", "kind_of_order_is_decided_in_this_method": false}, "notes_on_the_results": {"notes": ["By Löwdin's projections, Co's d orbitals hold 7.30 electrons, and dxy + dx²−y² − (dxz + dyz)/2 − dz² is −0.33, with z along the axis of Vzz. These counts move charge from anions to cations, so they compare only between sites with like neighbours, and to about 0.03 electron. A positive imbalance makes Vzz more positive, but uneven p orbitals, which aren't counted, often outweigh it.", "The gradients are those of the magnetic state, whose order, uneven filling of the orbitals or slight distortion can give a site a gradient or an asymmetry that the structure's symmetry forbids. Where it makes a site's atoms differ, the largest is given. Vzz runs from −1.77 to −1.62 at N. An NQR line leaves out the hyperfine field of that order, which would split it.", "The remaining notes are on the crystal's structure and ground state.", "The magnetic order is undecided, since the states that were compared may fill their orbitals differently.", "Calculated moments can open a gap as narrow as this crystal's in one that is really a metal, as r²SCAN's do in TaSe₂, though a real gap may also be wider."]}, "run_times": {"this_property": ["r²SCAN single point with electric field gradients (28 atoms, 80 k-points, spin-polarised): 36 s on 16 vCPUs (AMD EPYC).", "r²SCAN single point (28 atoms, 80 k-points, spin-polarised): 39 s on 16 vCPUs (AMD EPYC).", "Together these used 20 vCPU-minutes."]}}